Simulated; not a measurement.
{"formula": "LiAc2MoO6", "space_group": "P2_1/c", "property": "relaxed structure and formation energy", "method": {"name": "r²SCAN+U (U = 2.7 eV on Mo)", "program": "dft", "known_error": "On oxides and halides with a U in our tests, it missed measured formation enthalpies by 0.03 eV per atom and volumes by 1% on average."}, "notes": ["A learned potential took the relaxation's first steps, and DFT finished it. No distortion of lower symmetry was looked for, except any that an order of spins or orbitals brings, so the crystal may be unstable against one.", "The values with spin–orbit coupling rest on a further run, with no atom moved and the spins started along c. All the others leave it out.", "The hull is built from a list of measured and predicted phases of these elements, in the same method. Most of those were relaxed by a learned potential and then loosely by DFT, which in a few left the potential's cell as it was.", "The energies of the metals with a U, and of O₂, F₂ and Cl₂, each have a shift that is fitted to measured formation enthalpies.", "A label such as O1 counts that element's sites, in the structure's order.", "Through its 6 O, Li shares faces with 2 Ac, edges with 6 Ac, and corners with 6 Mo. Through its 9 O, Ac shares faces with 1 Li and 1 Mo, edges with 3 Li, 6 Ac and 3 Mo, and corners with 6 Ac. Through its 6 O, Mo shares faces with 2 Ac, edges with 6 Ac, and corners with 6 Li.", "The formation energy is relative to bcc Li, fcc Ac, Mo's fitted energy and O₂'s fitted energy.", "Our list of phases has no other structure of this formula, so none was compared.", "Actinium has no stable isotope, so this crystal is radioactive.", "The gap in r²SCAN+U may be too narrow, but a U on Mo or W can also open a gap in a crystal that is really a metal.", "r²SCAN+U can choose the wrong magnetic order, or give one to a crystal that really has none.", "A U can give moments to a compound with one d electron that really has none, as it does the metal SrVO₃, and VO₂, whose ions really pair."], "caution": "Some of these results are doubtful; see the notes after them.", "values": {"formation_energy_eV_per_atom": -3.031, "energy_above_hull_meV_per_atom": 0, "band_gap_eV": 1.18, "gap_is_direct": true, "least_direct_gap_eV": 1.18, "density_g_per_cm3": 8.28, "volume_Å3_per_atom": 13.1, "magnetic_order": "ferromagnetic", "kind_of_order_is_decided_in_this_method": true, "net_moment_μB_per_formula_unit": 1.0, "formation_energy_with_spin_orbit_eV_per_atom": -3.027, "band_gap_with_spin_orbit_eV": 1.17, "dimensions_of_bonding": 3, "is_polar": false, "nearest_neighbours_Å": {"Mo–O": 1.93, "Li–O": 2.1, "Ac–O": 2.51}, "neighbours": {"Li": "6 O (2 at 2.10, 2 at 2.14 and 2 at 2.16 Å) [LiO₆ octahedron]", "Ac": "9 O at 2.51 to 3.04 Å [2 more O at 3.23 to 3.30 Å]", "Mo": "6 O (2 at 1.93, 2 at 1.99 and 2 at 2.00 Å) [MoO₆ octahedron]", "O1": "1 Mo at 2.00 Å, 1 Li at 2.14 Å and 3 Ac (1 at 2.51, 1 at 2.65 and 1 at 3.04 Å)", "O2": "1 Mo at 1.99 Å, 1 Li at 2.10 Å and 3 Ac (1 at 2.53, 1 at 2.77 and 1 at 2.82 Å)", "O3": "1 Mo at 1.93 Å, 1 Li at 2.16 Å and 3 Ac (1 at 2.57, 1 at 2.75 and 1 at 2.88 Å)"}, "shortest_distances_of_other_pairs_Å": {"Li–Ac": 3.32, "Ac–Mo": 3.36, "Ac–Ac": 3.99}, "lowest_mixture_of_other_formulas": [{"formula": "Ac2MoO6", "space_group": "I4_1/acd", "share_of_atoms": 0.375, "formation_energy_eV_per_atom": -3.137, "structure_is_by_analogy": true}, {"formula": "Li4MoO5", "space_group": "C2/c", "share_of_atoms": 0.25, "formation_energy_eV_per_atom": -2.256, "structure_is_from": "OQMD"}, {"formula": "Ac2O3", "space_group": "P-3m1", "share_of_atoms": 0.208, "formation_energy_eV_per_atom": -3.688, "structure_is_from": "the Materials Project"}, {"formula": "AcMoO3", "space_group": "Pnma", "share_of_atoms": 0.167, "formation_energy_eV_per_atom": -2.944, "structure_is_by_analogy": true}], "energy_above_that_mixture_meV_per_atom": -32}, "structure": {"cell": {"a": 5.724, "b": 5.634, "c": 9.977, "beta": 125.5}, "sites": [["Li", "2a", 0, 0, 0], ["Ac", "4e", 0.2504, 0.0293, 0.7466], ["Mo", "2d", 0.5, 0, 0.5], ["O", "4e", 0.1918, 0.0056, 0.2585], ["O", "4e", 0.2598, 0.71, 0.0348], ["O", "4e", 0.3303, 0.2329, 0.0351]], "relaxed_in": "r²SCAN+U (U = 2.7 eV on Mo)", "before_relaxation": {"source": "a guess, made by putting other elements into another crystal's structure, and relaxing or resizing it with learned potentials", "space_group": "P2_1/c", "cell": {"a": 5.674, "b": 5.647, "c": 9.71, "beta": 125.32}, "sites": [["Li", "2a", 0, 0, 0], ["Ac", "4e", 0.2542, 0.0387, 0.7502], ["Mo", "2d", 0.5, 0, 0.5], ["O", "4e", 0.1899, 0.0047, 0.2565], ["O", "4e", 0.2562, 0.706, 0.0333], ["O", "4e", 0.3297, 0.2233, 0.0372]]}}, "notes_on_the_results": {"notes": ["The Li₄MoO₅ in the mixture lies 11 meV per atom below a measured form, which is in space group P-1 (COD 1535531).", "The relaxed crystal is itself among the listed phases, one built by analogy with a form of LiLa₂MoO₆.", "Occupations of the d shells' natural orbitals, out of 1 for each spin, with U = 2.7 eV on Mo: Mo, majority 0.96, 0.41, 0.39, 0.33, 0.32 and minority 0.39, 0.38, 0.29, 0.28, 0.23.", "The electrons with a U may settle in several states, and this is the lowest that a search found in this cell.", "The band gap is direct, at Γ. Both edges of the gap belong to the majority spin."]}, "run_times": {"relaxation_and_ground_state": ["The learned potential PET-MAD, first guess at the structure, which DFT may not use (20 atoms): 11 s on 4 vCPUs (AMD EPYC).", "r²SCAN+U single point, 8 runs (20 atoms): from 17 s (36 k-points, light settings) to 1.8 min (36 k-points, spin-polarised) on 4 vCPUs (Intel Xeon), summing to 8.6 min.", "r²SCAN+U single point, 12 runs (spin-polarised): from 18 s (20 atoms, 36 k-points, light settings) to 7.0 min (40 atoms, 80 k-points) on 16 vCPUs, summing to 17 min.", "r²SCAN+U search for the lowest filling of the orbitals, 2 runs (20 atoms, 12 k-points, spin-polarised, light settings): 48 s to 4.8 min each on 4 vCPUs (Intel Xeon).", "r²SCAN+U relaxation (20 atoms, 36 k-points, spin-polarised, 17 steps): 3.1 min on 16 vCPUs (AMD EPYC).", "r²SCAN+U single point with band energies, 4 runs (20 atoms, spin-polarised): from 13 s (24 k-points, bands at 16 k-points) to 53 s (160 k-points, bands at 96 k-points) on 16 vCPUs (AMD EPYC), summing to 2.2 min.", "r²SCAN+U+SOC single point with band energies (20 atoms, 24 k-points, bands at 16 k-points): 71 s on 16 vCPUs (AMD EPYC).", "Together these used 7.3 vCPU-hours."]}}